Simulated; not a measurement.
{"material": "amorphous Hf₇₄Sc₂₆ oxide", "nominal_atomic_percent": {"Hf": 25.78, "O": 65.16, "Sc": 9.06}, "how_its_cells_were_made": "The learned potential PET-MAD-S 1.6 cooled 6 melts of about 100 atoms (starting temperature 4300 to 4500 K) at 94 to 99 K/ps, with its pressure corrected to DFT's, to 45% of their starting temperature, and then to 300 K in a few ps. VASP, in r²SCAN+rVV10 without spin, then relaxed each glass's atoms and volume at 0 K. Springs kept the hot anions from pairing. So fast a quench leaves more disorder than a real glass has, and the composition may really crystallise or unmix.", "cells": 6, "density": {"method": "The volume that VASP's r²SCAN+rVV10 gave after the learned potential's quench.", "known_error": "It was 4% from the measured density (root mean square) in 45 oxide glasses and dense films.", "g_per_cm3": 8.17}, "thermal_conductivity": {"method": "Calculated by the harmonic theory of Allen and Feldman, in r²SCAN+rVV10 without spin, by our plane-wave PAW DFT code. That relaxed each cell's atoms again at its volume, to 0.003 eV/Å, and found its force constants by perturbation theory, at 500 eV and Γ. They were interpolated to 4×4×4 wavevectors, with the long-ranged forces of the Born charges. A mode's diffusivity sums its couplings to the others by the heat flux, and we gave that sum's delta function a Gaussian's standard deviation of 1.1 to 1.2 meV, which is four spacings of the lower half of the modes. The modes have Bose–Einstein statistics, and the structure is frozen at every temperature. Anharmonicity, the long free paths of sound waves, any electrons' heat and a film's interfaces are left out.", "known_error": "It usually reads low, and it failed its check on films. For about 55 bulk oxide glasses at room temperature, it gave a median 0.8 of the measured value, and 0.65 to 1.1 for eight in ten. About a quarter of those were measured as diffusivities, which we multiplied by our own heat capacities. For 19 oxide and nitride films the median was 0.8 too, but that range was 0.5 to 1.6, and it predicted the changes between one laboratory's films no better than assuming none. In–Zn and In–Ga–Zn oxides read 0.45 to 0.75, and no oxide of Hf or Zr could be checked. Other temperatures are nearly unchecked, and the cold values can be much lower still, as Si₃N₄'s was at 100 K.", "numerical_tests": "In tests on three to fourteen oxide cells each, other k-points, a higher cutoff or HSE06 moved the value at 300 K by under 2%. Twice the atoms moved Al₂O₃'s by 2%, and SiO₂'s by −1 ± 8%. VASP's force constants, with our own sum, agreed within 3% in two cells.", "at_300_k_w_per_m_k": 0.858, "its_standard_error_over_the_cells": 0.007, "by_cell_at_300_k_w_per_m_k": {"1": 0.825, "2": 0.85, "3": 0.866, "4": 0.87, "5": 0.861, "6": 0.874}, "thermal_diffusivity_at_300_k_mm2_per_s": 0.336, "by_temperature_w_per_m_k": {"100 K": 0.411, "150 K": 0.577, "200 K": 0.703, "250 K": 0.793, "300 K": 0.858, "400 K": 0.938, "500 K": 0.982, "600 K": 1.01}}, "minimum_thermal_conductivity": {"method": "Cahill and Pohl's formula, for comparison, with the speeds of sound from Voigt's averages of VASP's r²SCAN+rVV10 elastic constants. For those a learned potential proposed how the ions follow a strain.", "known_error": "For about 75 oxides and nitrides, the value at 300 K was a median 1.0 times the measured one, and 0.7 to 1.6 for eight in ten. Such cells' Young's moduli average about a fifth under the measured ones, so the speeds are probably a tenth low.", "longitudinal_and_transverse_speeds_km_per_s": [4.92, 2.58], "at_300_k_w_per_m_k": 0.94, "at_high_temperature_w_per_m_k": 1.1}, "thermodynamics": {"method": "Our harmonic sums over the same r²SCAN+rVV10 modes of our DFT code, at constant volume.", "known_error": "They weren't checked against measurements. They leave out anharmonicity, expansion, the glass transition and the configurational entropy.", "heat_capacity_j_per_g_k": {"100 K": 0.128, "150 K": 0.194, "200 K": 0.246, "250 K": 0.284, "300 K": 0.312, "400 K": 0.348, "500 K": 0.368, "600 K": 0.38}, "vibrational_entropy_at_300_k_j_per_k_and_mole_of_atoms": 19.9, "zero_point_energy_mev_per_atom": 67.6}, "vibrations": {"method": "Our sums over the same harmonic r²SCAN+rVV10 modes and Allen–Feldman diffusivities of our DFT code, with the cells pooled. A participation ratio is 1 where all atoms share a mode's energy equally.", "known_error": "They weren't checked against measurements. In four cells of various glasses, VASP's wavenumbers agreed within about 5 cm⁻¹ (root mean square). So small a cell describes the lowest band poorly, and overstates a localised mode's participation ratio.", "columns": ["per cent of the modes", "their mean diffusivity in mm²/s", "per cent of the conductivity at 300 K", "their mean participation ratio at Γ", "per cent of the infrared intensity at Γ, by the Born charges of every cell"], "by_wavenumber_per_cm": {"0 to 50": [1.7, 0.831, 5.6, 0.18, 0.2], "50 to 100": [7.5, 0.488, 14.1, 0.22, 0.7], "100 to 150": [9.8, 0.386, 14.5, 0.25, 1.4], "150 to 200": [8.6, 0.338, 10.7, 0.33, 2.8], "200 to 250": [7.9, 0.274, 7.7, 0.36, 6.4], "250 to 300": [7.6, 0.287, 7.4, 0.37, 11.0], "300 to 350": [7.6, 0.302, 7.3, 0.36, 16.2], "350 to 400": [7.4, 0.314, 7.0, 0.36, 14.3], "400 to 450": [7.6, 0.313, 6.6, 0.35, 14.1], "450 to 500": [7.1, 0.297, 5.5, 0.33, 10.5], "500 to 550": [6.5, 0.281, 4.3, 0.31, 7.8], "550 to 600": [5.8, 0.267, 3.3, 0.29, 5.5], "600 to 650": [4.0, 0.266, 2.1, 0.27, 3.4], "650 to 700": [3.5, 0.261, 1.6, 0.27, 1.8], "700 to 750": [3.3, 0.262, 1.4, 0.23, 1.9], "750 to 800": [2.7, 0.175, 0.7, 0.15, 1.1], "800 to 850": [1.2, 0.091, 0.1, 0.08, 0.6], "850 to 900": [0.1, 0.158, 0.0, 0.04, 0.1], "900 to 950": [0.1, 0.064, 0.0, 0.02, 0.2]}}, "dielectric_response": {"method": "Perturbation theory in r²SCAN+rVV10 by our DFT code, on a shifted 2×2×2 mesh, with the ions' part from the harmonic modes at Γ. One soft mode can dominate that part in a cell, so these are medians over every cell.", "known_error": "These weren't themselves checked against measurements. In 356 oxide cells both constants were a median 2% above those of a method in VASP, whose static constant erred by about 25% against measured oxides. That one was 1.6 to 1.8 times too high for five of nine films with much La or Zr, and only 0.4 to 0.6 of the four highest measured constants, those of Nb₂O₅, SrTa₂O₆, LaLuO₃ and a bismuth borate.", "electronic_dielectric_constant": 4.36, "static_dielectric_constant": 20.5, "mean_born_charges_e": {"Hf": 4.96, "O": -2.5, "Sc": 3.85}}, "run_times": ["r²SCAN+rVV10 relaxation, perturbation theory with a field and Allen–Feldman sums in our DFT code, 6 runs (98 to 103 atoms): 598 to 1,009 s each on 16 vCPUs (AMD EPYC)."]}